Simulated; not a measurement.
{"formula": "YMn7O12", "space_group": "Im-3", "property": "relaxed structure and formation energy", "method": {"name": "r²SCAN+U (U = 1.7 eV on Mn)", "program": "dft", "known_error": "On oxides and halides with a U in our tests, it missed measured formation enthalpies by 0.03 eV per atom and volumes by 1% on average. Its competing phases and elements may have used any of our builds. Put on one zero, their energies agreed within 0.13 meV per atom in nine of ten, but about one magnetic run in fifty ended in another state."}, "notes": ["A learned potential took the relaxation's first steps, and DFT finished it. No distortion of lower symmetry was looked for, except any that an order of spins or orbitals brings, so the crystal may be unstable against one.", "The hull is built from a list of measured and predicted phases of these elements, in the same method. Most of those were relaxed by a learned potential and then loosely by DFT, which in a few left the potential's cell as it was.", "The energies of the metals with a U, and of O₂, F₂ and Cl₂, each have a shift that is fitted to measured formation enthalpies.", "The states at the Fermi level are averaged over about 0.1 eV.", "A label such as Mn1 counts that element's sites, in the structure's order.", "The formation energy is relative to hcp Y (ferromagnetic in r²SCAN, unlike the real metal; the moments lower that metal by about 40 meV per Y atom), Mn's fitted energy and O₂'s fitted energy.", "Our list of phases has no other structure of this formula, so none was compared.", "r²SCAN+U can choose the wrong magnetic order, or give one to a crystal that really has none."], "caution": "Some of these results are doubtful; see the notes after them.", "values": {"formation_energy_eV_per_atom": -2.247, "energy_above_hull_meV_per_atom": 48, "band_gap_eV": 0.0, "states_at_fermi_level_per_eV_per_atom": 0.15, "unenhanced_sommerfeld_coefficient_mJ_per_K2_per_mol_of_atoms": 0.35, "density_g_per_cm3": 5.38, "volume_Å3_per_atom": 10.27, "magnetic_order": "ferromagnetic", "kind_of_order_is_decided_in_this_method": false, "net_moment_μB_per_formula_unit": 28.0, "dimensions_of_bonding": 3, "is_polar": false, "nearest_neighbours_Å": {"Mn–O": 1.94, "Y–O": 2.61}, "neighbours": {"Y": "12 O at 2.61 Å [YO₁₂ icosahedron]", "Mn1": "4 O at 1.94 Å [MnO₄ square, angles 83 to 97°]", "Mn2": "6 O at 1.99 Å [MnO₆ octahedron]", "O": "3 Mn (1 at 1.94 and 2 at 1.99 Å) and 1 Y at 2.61 Å"}, "shortest_distances_of_other_pairs_Å": {"Y–Mn": 3.22, "Mn–Mn": 3.22}, "lowest_mixture_of_other_formulas": [{"formula": "YMn2O5", "space_group": "Pbam", "share_of_atoms": 0.4, "formation_energy_eV_per_atom": -2.673, "structure_is_from": "the Materials Project"}, {"formula": "Mn3O4", "space_group": "I4_1/amd", "share_of_atoms": 0.35, "formation_energy_eV_per_atom": -2.061}, {"formula": "Mn2O3", "space_group": "Pbca", "share_of_atoms": 0.25, "formation_energy_eV_per_atom": -2.018, "structure_is_from": "the Materials Project"}], "energy_above_that_mixture_meV_per_atom": 48}, "structure": {"cell": {"a": 7.433}, "sites": [["Y", "2a", 0, 0, 0], ["Mn", "6b", 0, 0.5, 0.5], ["Mn", "8c", 0.25, 0.25, 0.25], ["O", "24g", 0, 0.1734, 0.3047]], "relaxed_in": "r²SCAN+U (U = 1.7 eV on Mn)", "before_relaxation": {"source": "a calculated one from the Open Quantum Materials Database", "space_group": "Im-3", "cell": {"a": 7.449}, "sites": [["Y", "2a", 0, 0, 0], ["Mn", "6b", 0, 0.5, 0.5], ["Mn", "8c", 0.25, 0.25, 0.25], ["O", "24g", 0, 0.1741, 0.3039]]}}, "notes_on_the_results": {"notes": ["Through its 12 O, Y shares faces with 8 Mn, and edges with 6 Mn. Through its 4 O, Mn1 shares edges with 2 Y, and corners with 8 Mn (Mn–O–Mn 110°). Through its 6 O, Mn2 shares faces with 2 Y, and corners with 12 Mn (Mn–O–Mn 110 to 139°).", "The relaxed crystal is itself among the listed phases, one built by analogy.", "The Mn ions lie on a symmetry axis and, by a rough count from the net moment, may have their d level partly filled, and no run started from a Jahn–Teller distortion that alternates from ion to ion. So r²SCAN+U could have missed a gap that needs such a distortion, or an order of the orbitals or charges.", "Occupations of the d shells' natural orbitals, out of 1 for each spin, with U = 1.7 eV on Mn: Mn1, majority 1.00, 0.99 × 2, 0.97, 0.58 and minority 0.24, 0.09, 0.07, 0.05 × 2; Mn2, majority 0.99 × 3, 0.75 × 2 and minority 0.19 × 2, 0.08, 0.06 × 2.", "The electrons with a U may settle in several states, and this is the lowest that a search found in this cell.", "The crystal comes out as a metal with its U, which suits insulators: a U favours moments, and an order of charges or orbitals that would open a gap can be missed."]}, "run_times": {"relaxation_and_ground_state": ["r²SCAN+U single point, 15 runs (20 atoms, spin-polarised): from 9 s (3×3×3 k-mesh, light settings) to 33 s (4×4×4 k-mesh) on 4 vCPUs (Intel Xeon), summing to 4.4 min.", "r²SCAN+U single point, 6 runs (spin-polarised): from 6 s (20 atoms, 5×5×5 k-mesh, light settings) to 2.4 min (40 atoms, 240 k-points) on 16 vCPUs, summing to 5.1 min.", "r²SCAN+U search for the lowest filling of the orbitals, 2 runs (20 atoms, 3×3×3 k-mesh, spin-polarised, light settings): 13 s to 2.9 min each on 4 vCPUs (Intel Xeon).", "r²SCAN+U relaxation, 3 runs (spin-polarised): from 9 s (20 atoms, 6×6×6 k-mesh, 5 steps) to 3.4 min (40 atoms, 96 k-points, 12 steps) on 16 vCPUs, summing to 4.8 min.", "r²SCAN+U single point, 3 runs (spin-polarised, light settings): from 8 s (20 atoms, 5×5×5 k-mesh) to 1.7 min (40 atoms, 108 k-points) on 16 vCPUs, summing to 2.2 min.", "r²SCAN+U single point with band energies, 2 runs (20 atoms, 8×8×8 k-mesh, spin-polarised): 11 s (bands at 12 k-points) and 18 s (bands at 64 k-points) on 16 vCPUs (AMD EPYC).", "Together these used 3.9 vCPU-hours."]}}